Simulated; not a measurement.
{"formula": "BaCu2SiSe4", "space_group": "P3_221", "property": "orbital make-up of the electronic states", "method": {"name": "r²SCAN, with Löwdin's projections of the states", "program": "our DFT code", "known_error": "In our tests on 61 crystals, our DFT code and VASP agreed within 0.05 eV on a centre and 1 point on a share nine times in ten, but another choice of orbitals often changes a share by 10 to 60% of itself, and typically moves a centre by 0.1 eV, or by 0.3 for an early metal's d and 0.7 for a metal's p."}, "notes": ["Our DFT code projects the states on free atoms' orbitals, made orthogonal by Löwdin's method, and our own script averages over energy, so counts and shares are approximate.", "A shell's centre is the mean energy of the middle 80% of its filled states, over all its element's atoms, and its marks are the means around their 10% and 90% points. Its count includes its share of the bonds, so a formally empty shell has one too.", "Energies are from the valence-band top, and states are counted down to −12 eV, or −17 for Ba 5p, Si 3p and Se 4p. A shell may have gaps between its marks, so its centre is a mean and needn't be a level. Weight in a distant band can pull a mark far out, and the centre too.", "The shares of the highest filled and the lowest empty state are means over any states that are degenerate with them. Those within 0.3 eV can differ, since a flatter band nearby can outweigh that state.", "The empty d shell of Ba is projected on for the shares, and not for the counts.", "The d shell of Ba is wide enough to take in part of the neighbours' states, so its weight in the filled states can be too high.", "These states are calculated without spin–orbit coupling, which would split Ba 5p and Se 4p.", "The remaining notes are on the crystal's structure and ground state.", "r²SCAN puts Cu's and Ag's filled d levels too high, so such a compound's gap is typically 0.6 to 1.1 eV too narrow, and can close."], "caution": "Some of these results are doubtful; see the notes after them.", "structure": {"cell": {"a": 6.46, "c": 16.105}, "sites": [["Ba", "3a", 0.4497, 0, "2/3"], ["Cu", "6c", 0.0756, 0.4235, 0.5782], ["Si", "3b", 0.2844, 0, "1/6"], ["Se", "6c", 0.0331, 0.5186, 0.9449], ["Se", "6c", 0.0936, 0.7684, 0.5048]], "relaxed_in": "r²SCAN", "starting_structure": "a calculated one from the Materials Cloud three-dimensional crystals database, as copied in the data set Massive Atomic Diversity"}, "values": {"filled_shells": {"Ba 5p": {"electrons_per_atom": 6.0, "centre_eV": -13.02, "lower_mark_eV": -13.9, "upper_mark_eV": -12.5}, "Cu 3d": {"electrons_per_atom": 9.8, "centre_eV": -1.64, "lower_mark_eV": -3.2, "upper_mark_eV": -0.6}, "Si 3p": {"electrons_per_atom": 2.3, "centre_eV": null, "lower_mark_eV": null, "upper_mark_eV": -2.5}, "Se 4p": {"electrons_per_atom": 4.9, "centre_eV": -3.29, "lower_mark_eV": -5.9, "upper_mark_eV": -0.8}}, "shares_within_0.3_eV_of_the_valence_band_top_percent": {"Cu 3d": 47, "Se 4p": 47, "Ba 5d": 1, "Si 3p": 1, "the rest": 4}, "shares_within_0.3_eV_of_the_conduction_band_bottom_percent": {"Se 4p": 14, "Ba 5d": 3, "Cu 3d": 1, "the rest": 82}, "shares_of_the_highest_filled_state_percent": {"Se 4p": 50, "Cu 3d": 44, "Ba 5d": 1, "the rest": 4}, "shares_of_the_lowest_empty_state_percent": {"Se 4p": 7, "Ba 5d": 2, "the rest": 91}}, "ground_state": {"method": "r²SCAN", "program": "our DFT code", "energy_above_hull_meV_per_atom": 11, "magnetic_order": "none"}, "notes_on_the_results": {"notes": ["Part of Si 3p lies far down, among the s bands, which pull its lower mark down to −13.8 eV, and can pull its centre too, which comes out at −6.66 eV, so neither is given as a value.", "The highest energy at which Ba 5p holds most of the states is −12.45 eV, and the next band begins 4.25 eV above that.", "The rest of the states lies in shells that aren't named, such as most elements' outer s, or in no orbital, as between the atoms. At the conduction-band bottom it is so large that the named shells are a poor description. Most metals' empty p shells aren't projected on, so their neighbours' counts and shares take in part of that weight.", "The remaining notes are on the crystal's structure and ground state.", "Another structure of this formula, one from our own calculations in space group Ama2, lies 5 meV per atom below the crystal."]}, "run_times": {"this_property": ["Our DFT code, r²SCAN single point with density of states, 2 runs (24 atoms, 75 k-points, 400-point k-mesh for the density of states): 1.7 to 1.8 min each on 16 vCPUs (AMD EPYC).", "Of these, the runs added for the analysis of the shells (methods run: r²SCAN) used 29 vCPU-minutes.", "Of these, the runs added for the analysis of the band edges (methods run: r²SCAN) used 27 vCPU-minutes.", "A calculation may also rest on runs that weren't added for it."]}}